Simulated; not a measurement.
{"formula": "Yb2Ni12P7", "space_group": "P-6", "property": "sound speeds, the Debye temperature, and rough estimates of the thermal conductivity", "method": {"name": "Christoffel's equation for sound, starting from the crystal as relaxed in r²SCAN+D4", "program": "dft", "run_in": "r²SCAN+D4", "by_quantity": ["Debye temperature, longitudinal speed of sound, transverse speed of sound: r²SCAN+D4, from the elastic constants"], "in_general": "The elastic constants, from strained cells in the ground state's own method, give the speeds and the Debye temperature. Cahill's model gives the conductivity of a glass, and Slack's formula a rough one for the crystal, with no scattering calculated and the anharmonicity guessed from Poisson's ratio. In our test on 51 measured crystals, with r²SCAN's elastic constants, Slack's was typically off by a factor of 2.6, either way. The ground state's own program gives the stresses. Our own scripts fit the elastic constants to them, and apply the published formulas."}, "values": {"longitudinal_sound_speed_of_a_polycrystal_in_km/s": 5.78, "shear_sound_speed_of_a_polycrystal_in_km/s": 2.93, "Debye_mean_of_the_sound_speeds_in_km/s": 3.28, "highest_sound_speed_in_any_direction_in_km/s": 6.0, "lowest_sound_speed_in_any_direction_in_km/s": 2.75, "acoustic_impedance_of_a_polycrystal_in_MRayl": 48.5, "Debye_temperature_from_the_elastic_constants_in_K": 427, "least_lattice_thermal_conductivity_at_300_K_by_Cahill's_model_in_W/(m_K)": 1.07, "lattice_thermal_conductivity_at_300_K_by_Slack's_formula_in_W/(m_K)": null}, "structure": {"cell": {"a": 8.957, "c": 3.613}, "sites": [["Yb", "1a", 0, 0, 0], ["Yb", "1d", "1/3", "2/3", 0.5], ["Ni", "3j", 0.0984, 0.3919, 0], ["Ni", "3j", 0.3924, 0.2134, 0], ["Ni", "3k", 0.0483, 0.7637, 0.5], ["Ni", "3k", 0.5438, 0.1181, 0.5], ["P", "1e", "2/3", "1/3", 0], ["P", "3j", 0.0772, 0.6286, 0], ["P", "3k", 0.26, 0.0394, 0.5]], "relaxed_in": "r²SCAN+D4", "starting_structure": "a calculated one from the Materials Project"}, "notes_on_the_results": {"notes": ["Sound, from the elastic constants by the DFT code's r²SCAN+D4: in a polycrystal 5.78 km/s lengthwise and 2.93 in shear, from a bulk modulus of 184 GPa, a shear modulus of 71.8 GPa and a density of 8.38 g/cm³. Its acoustic impedance is 48.5 MRayl.", "The three waves' speeds in km/s are 6.00, 3.10 and 2.75 along a; 5.57, 2.75 and 2.75 along c. Over all directions they range from 2.75 to 6.00.", "Debye temperature: 427 K, from a mean speed of 3.28 km/s, which is over the single crystal's directions and weights the slowest waves most.", "Cahill's model gives 1.07 W/(m K) at 300 K for the conductivity that its lattice would have as a glass, which is roughly the least that it could have.", "In r²SCAN+D4 it is a metal, whose electrons carry and scatter heat, so Slack's estimate is left out.", "A scan of these strained cells with the program dftd4 found no sharp step in D4."]}, "run_times": {"this_calculation": ["r²SCAN+D4 relaxation in a fixed cell for the elastic constants, 5 runs (21 atoms, 1,216 k-points): from 5.7 min (3 steps) to 45 min (5 steps) on 16 vCPUs, summing to 2.2 h.", "dftd4, D4 dispersion coefficients under strain (21 atoms): 1 s on 4 vCPUs (Intel Xeon).", "Together these used 35 vCPU-hours."]}}